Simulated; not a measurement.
{"formula": "RbKFe2Se4", "space_group": "C2", "property": "relaxed structure and formation energy", "method": {"name": "r²SCAN+rVV10", "program": "dft"}, "notes": ["A learned potential took the relaxation's first steps, and DFT finished it. No distortion of lower symmetry was looked for, except any that an order of spins or orbitals brings, so the crystal may be unstable against one.", "The hull is built from a list of measured and predicted phases of these elements, in the same method. Most of those were relaxed by a learned potential and then loosely by DFT, which in a few left the potential's cell as it was.", "In our tests the cohesive energies of 22 transition metals missed by 0.4 eV per atom on average, and a compound carries its elements' errors in proportion.", "A label such as Fe1 counts that element's sites, in the structure's order.", "Our list of phases has no other structure of this formula, so none was compared.", "Without a U, the gap in r²SCAN+rVV10 of a compound with moments on an open d shell can be several times too narrow.", "r²SCAN+rVV10 can choose the wrong magnetic order, or give one to a crystal that really has none."], "structure": {"cell": {"a": 7.307, "b": 11.813, "c": 5.662, "beta": 113.3}, "sites": [["Rb", "2a", 0, 0, 0], ["K", "2b", 0, 0.7214, 0.5], ["Fe", "2a", 0, 0.3612, 0], ["Fe", "2b", 0, 0.3552, 0.5], ["Se", "4c", 0.1968, 0.4717, 0.3551], ["Se", "4c", 0.2017, 0.2467, 0.8576]], "relaxed_in": "r²SCAN+rVV10", "before_relaxation": {"source": "a calculated one from the Open Quantum Materials Database", "space_group": "C2", "cell": {"a": 7.317, "b": 11.746, "c": 5.607, "beta": 112.49}, "sites": [["Rb", "2a", 0, 0, 0], ["K", "2b", 0, 0.7237, 0.5], ["Fe", "2a", 0, 0.3619, 0], ["Fe", "2b", 0, 0.3586, 0.5], ["Se", "4c", 0.1917, 0.4742, 0.3469], ["Se", "4c", 0.1969, 0.2486, 0.849]]}}, "values": {"formation_energy_eV_per_atom": -0.918, "energy_above_hull_meV_per_atom": 2, "cohesive_energy_eV_per_atom": 3.72, "band_gap_eV": 1.07, "gap_is_direct": false, "least_direct_gap_eV": 1.23, "density_g_per_cm3": 4.08, "volume_Å3_per_atom": 28.06, "magnetic_order": "ferrimagnetic", "kind_of_order_is_decided_in_this_method": true, "net_moment_μB_per_formula_unit": 0.0, "dimensions_of_bonding": 3, "is_polar": true, "nearest_neighbours_Å": {"Fe–Se": 2.35, "K–Se": 3.44, "Rb–Se": 3.46}, "neighbours": {"Rb": "8 Se at 3.46 to 3.60 Å", "K": "8 Se at 3.44 to 3.59 Å", "Fe1": "4 Se (2 at 2.35 and 2 at 2.36 Å) and 2 Fe at 2.83 Å [FeSe₄ tetrahedron, angles 106 to 113°]", "Fe2": "4 Se at 2.36 Å and 2 Fe at 2.83 Å [FeSe₄ tetrahedron, angles 106 to 114°]", "Se1": "2 Fe at 2.35 and 2.36 Å (74° apart), 2 Rb at 3.46 and 3.55 Å and 2 K at 3.52 and 3.59 Å", "Se2": "2 Fe at 2.36 Å (74° apart), 2 K at 3.44 and 3.53 Å and 2 Rb at 3.50 and 3.60 Å"}, "shortest_distances_of_other_pairs_Å": {"K–Fe": 3.98}, "lowest_mixture_of_other_formulas": [{"formula": "KFeSe2", "space_group": "C2/c", "share_of_atoms": 0.5, "formation_energy_eV_per_atom": -0.909, "structure_is_from": "the Materials Project"}, {"formula": "RbFeSe2", "space_group": "C2/c", "share_of_atoms": 0.5, "formation_energy_eV_per_atom": -0.933, "structure_is_from": "the Materials Project"}], "energy_above_that_mixture_meV_per_atom": 2}, "notes_on_the_results": {"notes": ["Through its 4 Se, each Fe shares edges with 2 Fe. That count leaves out Rb and K.", "The formation energy is relative to bcc Rb, bcc K, ferromagnetic bcc Fe and trigonal Se.", "Its opposed Fe moments are equal, as in an antiferromagnet, and it counts as ferrimagnetic only because no symmetry relates their sites.", "The band gap is indirect, from a point near k = (0.07, 0, −0.48) to the zone-boundary point k = (0, 1, 0). Both edges of the gap belong to the spin of the positive moments. The least direct gap within one spin lies at a point near k = (0.13, 0, −0.47). Here k is in the reciprocal axes of the conventional cell."], "on_the_method": {"known_error": "On compounds with a large volume per atom in our tests, it missed measured formation enthalpies by 0.06 eV per atom and volumes by 1.7% on average. Its competing phases and elements may have used any of our builds. Put on one zero, their energies agreed within 0.13 meV per atom in nine of ten, but about one magnetic run in fifty ended in another state."}}, "run_times": {"relaxation_and_ground_state": ["The learned potential PET-OMat, first guess at the structure, which DFT may not use (8 atoms): 13 s on 4 vCPUs (AMD EPYC).", "r²SCAN+rVV10 single point, 3 runs (8 atoms): from 21 s (175 k-points, light settings) to 47 s (45 k-points, spin-polarised) on 4 vCPUs (Intel Xeon), summing to 96 s.", "r²SCAN+rVV10 single point, 30 runs (spin-polarised): from 6 s (8 atoms, 175 k-points, light settings) to 52 s (8 atoms, 420 k-points) on 16 vCPUs, summing to 12 min.", "r²SCAN+rVV10 relaxation, 5 runs (spin-polarised): from 19 s (8 atoms, 48 k-points, 5 steps) to 2.5 min (8 atoms, 200 k-points, 7 steps) on 16 vCPUs, summing to 5.5 min.", "r²SCAN+rVV10 single point (8 atoms, 48 k-points, spin-polarised): 67 s on 4 vCPUs (Intel Xeon).", "r²SCAN+rVV10 single point with band energies, 3 runs (8 atoms, 200 k-points, spin-polarised): from 13 s (bands at 33 k-points) to 36 s (bands at 23 k-points) on 16 vCPUs, summing to 65 s.", "Together these used 5.2 vCPU-hours."]}}